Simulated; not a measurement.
{"formula": "YMgRh4Ga2", "space_group": "P4/mmm", "property": "electric field gradients and quadrupole couplings", "method": {"name": "r²SCAN", "program": "dft", "known_error": "In our tests on 74 crystals, 83 quadrupole couplings of various elements lay typically 10% from the measured ones, and within 25% four times in five, though small ones can be far off."}, "notes": ["The gradients are for atoms at rest. Vzz is the tensor's principal value of largest size. A coupling is the size of eQVzz/h, for the isotope's tabulated quadrupole moment Q (Stone, IAEA, INDC(NDS)-0833, 2021). A site's number counts its element's sites in the structure's order."], "caution": "Some of these results are doubtful; see the notes after them.", "structure": {"cell": {"a": 4.399, "c": 6.272}, "sites": [["Y", "1a", 0, 0, 0], ["Mg", "1d", 0.5, 0.5, 0.5], ["Rh", "4i", 0, 0.5, 0.2653], ["Ga", "1b", 0, 0, 0.5], ["Ga", "1c", 0.5, 0.5, 0]], "relaxed_in": "r²SCAN", "starting_structure": "a calculated one from the Open Quantum Materials Database"}, "values": {"sites": {"Y": {"Vzz_1e21_V_per_m2": 0.91, "asymmetry": 0.0}, "Mg": {"Vzz_1e21_V_per_m2": 0.12, "asymmetry": 0.0, "isotope": "25Mg", "quadrupole_coupling_size_MHz": 0.572, "highest_NQR_line_MHz": 0.172}, "Rh": {"Vzz_1e21_V_per_m2": -1.96, "asymmetry": 0.01}, "Ga1": {"Vzz_1e21_V_per_m2": -1.13, "asymmetry": 0.0, "Vzz_axis": "along c", "isotope": "69Ga", "quadrupole_coupling_size_MHz": 4.69, "highest_NQR_line_MHz": 2.34}, "Ga2": {"Vzz_1e21_V_per_m2": 1.62, "asymmetry": 0.0, "Vzz_axis": "along c", "isotope": "69Ga", "quadrupole_coupling_size_MHz": 6.7, "highest_NQR_line_MHz": 3.35}}}, "ground_state": {"method": "r²SCAN", "program": "dft", "energy_above_hull_meV_per_atom": 34, "magnetic_order": "none"}, "notes_on_the_results": {"notes": ["By Löwdin's projections, Ga1's p orbital along the axis of Vzz holds 0.77 electrons, and the two across it 0.81 each on average; Ga2's p orbital along the axis of Vzz holds 0.81 electrons, and the two across it 0.77 each on average. These counts move charge from anions to cations, so they compare only between sites with like neighbours, and to about 0.03 electron. In our tests an imbalance of under 0.2 electron followed the gradient poorly.", "At Y, Mg and Rh, a coarser mesh of k-points may change the gradient by up to a quarter, or by 0.04 × 10²¹ V/m² where it is small."]}, "run_times": {"this_property": ["r²SCAN single point with electric field gradients (8 atoms, 3,042 k-points): 16 s on 16 vCPUs (AMD EPYC).", "r²SCAN single point with electric field gradients (8 atoms, 1,400 k-points): 16 s on 4 vCPUs (AMD EPYC).", "r²SCAN single point (8 atoms, 720 k-points): 22 s on 4 vCPUs (AMD EPYC).", "Together these used 6.8 vCPU-minutes."]}}